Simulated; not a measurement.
{"formula": "Yb2YSbO6", "space_group": "P2_1/c", "property": "optical response and colour of a metal", "method": {"name": "r²SCAN", "program": "dft", "known_error": "In our tests on 21 metals, its reflectance near 633 nm missed the measured one by 4 percentage points in the median, but by 19 to 28 in copper, TiN and AuAl₂, and in an earlier test by 38 in VN."}, "notes": ["The spectrum is that of independent particles, without local fields or spin–orbit coupling. The free electrons' damping isn't calculated, but taken as 0.1 eV. The transitions between bands are smeared by 0.1 eV, and their lifetimes, which would smooth peaks and dips, are left out.", "A reflectance is a flat surface's at normal incidence, and the colour is that of its mirror reflection in daylight. They and ε are means over polarisations. The film is free-standing and has that mean ε, and the sunlight is AM1.5G. The sphere is far smaller than the wavelength, and a value for a range is a mean over photon energy. The dip is the lowest clear local minimum from 390 to 750 nm, and its place is only rough.", "Correlation, which makes the electrons of a narrow f band heavier, is left out, so the real plasma energies are probably lower. r²SCAN misplaces the f levels of Yb, so the transitions from or to them are unreliable.", "The remaining notes are on the crystal's structure and ground state.", "r²SCAN binds trivalent Yb too weakly, by about 0.6 eV for each Yb atom beyond its usual error, and divalent YbCl₂ by 0.4, in our tests against measurement."], "caution": "Some of these results are doubtful; see the notes after them.", "values": {"unscreened_plasma_energy_of_free_electrons_eV": null, "polarisation_of_plasmon_and_onset": "none, as they are those of the mean ε", "lowest_plasmon_eV": null, "interband_onset_eV": null, "reflectance_percent": {"450 nm": 10, "550 nm": 20, "633 nm": 18, "650 nm": 17}, "permittivity_at_633_nm": {"ε1": 6.1, "ε2": 0.82}, "dip_in_reflectance": {"wavelength_nm": 430, "reflectance_percent": 8}, "interband_ε2": {"0.5 eV": 14, "0.75 eV": 11, "1 eV": 2.9, "1.25 eV": 0.3, "1.5 eV": 0.0, "2 eV": 1.2, "3 eV": 0.58, "5 eV": 0.96}, "colour_CIELAB": {"L*": 51, "a*": -6, "b*": 18, "C*": 19}, "sunlight_absorbed_by_an_opaque_piece_percent": 82, "daylight_through_a_10_nm_film_percent": 72, "width_of_hyperbolic_range_eV": 0.0, "absorption_of_a_small_sphere_in_water_um2_per_um3": {"400 to 700 nm": 8.1, "700 to 1350 nm": 5.0}, "mean_interband_ε2_from_800_to_2500_nm": 5.2}, "structure": {"cell": {"a": 5.61, "b": 5.835, "c": 9.855, "beta": 124.66}, "sites": [["Yb", "4e", 0.2668, 0.0549, 0.7492], ["Y", "2a", 0, 0, 0], ["Sb", "2d", 0.5, 0, 0.5], ["O", "4e", 0.1451, 0.0514, 0.2662], ["O", "4e", 0.2706, 0.6853, 0.06], ["O", "4e", 0.3894, 0.213, 0.0683]], "relaxed_in": "r²SCAN", "starting_structure": "a guess, made by putting other elements into another crystal's structure, and relaxing or resizing it with learned potentials"}, "ground_state": {"method": "r²SCAN", "program": "dft", "energy_above_hull_meV_per_atom": 202, "magnetic_order": "none"}, "notes_on_the_results": {"notes": ["In this method it is a semimetal, whose few free carriers depend on how the Fermi level is smeared. Their plasma energy comes out about 0.3 eV, which is too rough to count as a value, and the plasmon gets none either.", "Up to 8 eV, the mean ε₂ of the transitions between bands has local peaks of 15 at 0.6 eV, 3.3 at 2.3 eV, 1.2 at 3.9 eV and 2.6 at 5.6 eV. It is already over 1 at 0.3 eV, the lowest energy that is looked at, so no onset is given. But it falls under 1 higher up. Counting only energies below 5 eV, it stays there longest from 1.14 eV, and that stretch ends at 1.98 eV.", "At 633 nm, depending on the polarisation, the reflectance runs from 17 to 19%, a contrast of 2 points.", "Between 0.5 and 5 eV, a small sphere of it in water absorbs with its most prominent peak at 1.00 eV, where its cross-section for each volume is 23 μm² per μm³ and ε is −1.6 + 3.3i for the polarisation that absorbs most. The sphere's plasmon needs ε₁ near −3.5 and a small ε₂.", "From 1.07 eV to 1.12 eV, ε₁ is negative for one polarisation and positive for another. But to count as hyperbolic it has to be larger in size than ε₂ in both, and no such range is 0.05 eV wide. Within that stretch it comes nearest at 1.09 eV, where ε is −0.42 + 1.6i nearly perpendicular to the bc plane and 0.26 + 1.3i along b.", "The remaining notes are on the crystal's structure and ground state.", "r²SCAN puts ytterbium's filled 4f states too high, which often closes a gap. In that functional the crystal's electrons nearly fill whole bands, so the real one may well be a semiconductor.", "Spin–orbit coupling takes the ground state's density of states at the Fermi level from 0.23 to 0.80 per eV per atom. So large a change may come from a sharp peak, and is then unreliable."]}, "run_times": {"this_property": ["r²SCAN single point with independent-particle optics (20 atoms, 240 k-points, 120-point k-mesh for the optics, 224 bands, k·p interpolation between the k-points): 92 s on 16 vCPUs (Intel Xeon)."]}}